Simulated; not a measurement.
{"title": "Electromigration barriers: the Al adatom on Al2Ca(311)", "crystal": {"formula": "Al2Ca", "structure": "C15", "space group": "Fd-3m (227)", "r²SCAN conventional cell's edges in Å, and its angles": [7.983, 7.983, 7.983, 90.0, 90.0, 90.0]}, "face": "An ideal cut, bare and relaxed, with no search for a reconstruction or segregation. It has Ca outermost. Of this plane's 4 ideal cuts it's the lowest in r²SCAN, at the exact composition. Of the 5 densest lattice planes that were compared, this has the lowest r²SCAN surface energy, as the mean of a cut's two sides. Those cuts are all between whole layers. A face with only part of its top layer wasn't among them, and can be lower.", "method": "Plane-wave PAW DFT, in a periodic slab of 87 atoms, 10.3 Å thick, with its lowest layers held, about 15 Å of vacuum and a dipole correction, at the perfect crystal's lattice at 0 K, with no spin–orbit coupling or zero-point energy. The learned potential PET-MAD proposed the starting structures, and gives none of the values. Structures and vibrations are r²SCAN's, without spin, with 0.25 eV of Gaussian smearing and k-points about 0.25 Å⁻¹ apart. Energies are single points on an interpolated mesh that is twice as fine, extrapolated from 0.15 eV of smearing to none, each with a search for lower electronic and magnetic states at 0.37 Å⁻¹. PBEsol and RPBE take those structures, scaled to their own volumes of the crystal. The smooth cutoff's middle is 360 eV in r²SCAN and 360 eV in the others. The vibrations of form 2 were run separately, in 2 minutes on an H100, and aren't among its listed runs.", "lab_check": "This method missed its lab check. The main method differed from 11 measured barriers of a metal's own adatom, on faces of Al, Cu, Ir, Rh and W, by 22% on average (9 too high), and gave no value for 1 more. Our limit for passing is 20%. Vacancies, formation energies and compounds' faces are unchecked.", "our_tests": "In r²SCAN, on pure metals, larger slabs moved 47 defects' easiest barriers on average by 5% of their mean size (0.29 eV at most, and 8 by over 10%), their formation energies by 10% (0.22 eV, and 22), and 39 activation energies by 4% (0.28 eV, and 7). Denser k-points moved barriers and activation energies by under 1% on average, and δD's prefactor by up to twofold. Compounds' faces weren't tested so. A search can miss a lower form or route. ", "about": "As this defect travels it carries 1 Al atom with it. A migration barrier is the highest saddle of the lowest route found on which the defect advances without end, over the lowest form that has the same atoms, which needn't lie on that route. How much it carries depends on its number too, so the activation energy adds its formation energy, with atoms taken from or given to the bulk. That is an effective energy at 300 °C, with the chemical potentials that the bulk's single defects set at the exact composition. δD is its number per area in equilibrium, with its vibrations' entropy, times its diffusion coefficient and an atom's volume, on a terrace with no steps or thermal expansion. Neither δD nor the activation energy is given where it forms for under 0.15 eV in this slab, since a face with so cheap a defect wouldn't stay as it was cut. Rates are from classical harmonic transition-state theory, with the forms in equilibrium with each other, and are poor for barriers under about 0.15 eV. All methods use r²SCAN's vibrations of all the free atoms, in which any mode under 0.8 THz counts as that, but for a saddle's unstable one. Diffusion is that of a walk on the listed hops. A hop with no prefactor of its own takes that of r²SCAN's limiting one, and a form with no vibrations of its own takes the entropy of r²SCAN's lowest. The walk's count of parallel paths can be threefold off. The temperatures stand for a working chip, an accelerated test and the hottest step in making its wiring, at zero pressure. The current's force isn't calculated here. Lengths are in Å, volumes in Å³, charges in e and moments in μB. Bader charges are rough, and are left out where the program found their basins unstable.", "search": {"about": "The potential tried the extra atom's hops, alone and in exchange with a neighbour. The defect could have at most two further misplaced atoms or empty sites, within about 5 Å, and no deeper than 1.6 Å. That width left out its displaced neighbours. It sought no saddle over 7 eV. r²SCAN screened the likely hops by single points, and refined the lowest routes by climbing-image elastic bands.", "on the potential": {"forms": 6, "elastic bands": 49}, "in r²SCAN": {"single points": 14, "relaxations": 2, "elastic bands": 2}}, "effective formation energy of its lowest form, eV": {"r²SCAN": 0.09, "RPBE": 0.07}, "supercell": [[8.4672, -9.3608, 0.0], [8.4672, 9.3608, 0.0], [0.0, 0.0, 25.0]], "top layers of the clean face, in r²SCAN": {"Al": {"mean Bader charge": -0.76}, "Ca": {"mean Bader charge": 1.32}}, "forms, with energies over each method's lowest": [{"form": 1, "energy, eV": {"r²SCAN": 0.0, "PBEsol": 0.0, "RPBE": 0.01}, "in r²SCAN": {"parts": [{"part": "Al adatom", "height over the top": 0.52, "straight beneath": "Ca, 3.1 down", "neighbours": {"Al": "2 at 2.63, 1 at 2.71", "Ca": "1 at 3.14, 2 at 3.19"}, "Bader charge": -0.55}], "structure": {"elements, in order": "Al24Ca12Al34Ca18", "positions": [[4.2336, 1.2765, 6.8009], [1.4112, 1.2765, 6.8009], [5.6448, 5.9569, 6.8009], [5.6448, 3.4039, 8.0043], [7.056, 5.5314, 9.2078], [12.7008, -3.8294, 9.2078], [5.6448, 0.851, 9.2078], [11.2896, -1.7019, 10.4113], [9.8784, 1.2765, 6.8009], [7.056, 1.2765, 6.8009], [11.2896, 5.9569, 6.8009], [11.2896, 3.4039, 8.0043], [4.2336, -3.8294, 9.2078], [9.8784, 5.5314, 9.2078], [11.2896, 0.851, 9.2078], [8.4672, 7.6589, 10.4113], [15.5232, 1.2765, 6.8009], [12.7008, 1.2765, 6.8009], [8.4672, -3.4039, 6.8009], [8.4672, -5.9569, 8.0043], [9.8784, -3.8294, 9.2078], [7.056, -3.8294, 9.2078], [8.4672, -8.5098, 9.2078], [5.6448, -1.7019, 10.4113], [11.2896, -5.1059, 6.5], [11.2896, -1.7019, 7.1017], [14.112, -0.851, 8.9069], [2.8224, 2.553, 9.5087], [8.4672, 4.2549, 6.5], [8.4672, 7.6589, 7.1017], [2.8224, -0.851, 8.9069], [8.4672, 2.553, 9.5087], [5.6448, -5.1059, 6.5], [5.6448, -1.7019, 7.1017], [8.4672, -0.851, 8.9069], [14.112, 2.553, 9.5087], [1.4083, 0.4321, 11.6049], [4.2292, 0.431, 11.6057], [11.2847, -4.2503, 11.635], [2.8119, 2.5794, 12.8202], [12.6927, -4.6903, 14.0983], [9.8851, -4.6656, 14.0877], [2.7936, 0.0316, 14.0011], [14.1118, -2.6141, 15.3458], [15.5152, -0.4813, 16.2855], [12.7087, -0.4813, 16.2857], [5.6448, 4.1439, 16.4362], [7.0604, 0.4311, 11.6057], [9.8813, 0.432, 11.6048], [8.472, 5.1105, 11.6349], [8.4777, 2.5793, 12.82], [9.8717, 4.6954, 14.0876], [7.0641, 4.6707, 14.0981], [8.4959, 0.0315, 14.0009], [2.8118, -2.5484, 15.3103], [4.178, -0.3798, 16.3991], [1.3549, -0.4755, 16.2778], [11.3155, 4.2981, 16.4006], [12.7054, 0.4353, 11.5993], [15.5185, 0.4354, 11.5993], [5.6448, -4.2309, 11.6504], [14.112, 2.5802, 12.8294], [7.0375, -4.6377, 14.0944], [4.252, -4.6377, 14.0945], [14.1119, 0.0682, 13.9944], [8.4778, -2.5485, 15.3102], [9.9345, -0.4756, 16.278], [7.1115, -0.38, 16.399], [8.441, -5.0628, 16.4005], [5.6449, 1.5942, 17.3429], [5.6448, 3.417, 11.3474], [14.112, -2.5528, 11.9147], [11.3125, -1.7306, 13.6932], [5.6449, 1.7305, 14.2058], [2.7718, 2.4552, 16.258], [11.2794, -3.3703, 16.8255], [11.2931, 3.421, 11.3551], [2.8282, -2.5318, 11.9093], [8.4442, 7.6303, 13.6931], [11.3059, 1.734, 14.2907], [8.5177, 2.4551, 16.2577], [8.4772, 5.9907, 16.8249], [8.4637, -5.9398, 11.3552], [8.4614, -2.5319, 11.9093], [5.6448, -1.6696, 13.7707], [8.4507, -7.6267, 14.2907], [14.1119, 2.4759, 16.2644], [5.6448, -3.3205, 16.8433]]}}}, {"form": 2, "energy, eV": {"r²SCAN": 0.01, "PBEsol": 0.05, "RPBE": 0.0}, "in r²SCAN": {"parts": [{"part": "Al adatom", "height over the top": 0.92, "straight beneath": "Al, 2.7 down", "neighbours": {"Al": "3 at 2.68, 1 at 2.89", "Ca": "2 at 3.19"}}], "its vibrations' entropy over form 1's, in k": 0.3, "its share of these defects at 300 °C": 0.53}}], "hops, with energies likewise": [{"hop": 1, "from form": 1, "to form": 2, "moves": ["Al goes 2.73 Å, from Al's site to off the sites", "Al goes 2.7 Å, from off the sites to Al's site"], "saddle, eV": {"r²SCAN": 0.81, "PBEsol": 0.88, "RPBE": 0.71}, "r²SCAN Vineyard prefactor from form 1, THz": 16.0}, {"hop": 2, "from form": 1, "to form": 2, "moves": ["Al goes 5.45 Å"], "saddle, eV": {"r²SCAN": 1.5, "PBEsol": 1.57, "RPBE": 1.33}, "r²SCAN Vineyard prefactor from form 1, THz": 190.0}], "directions": {"along [0-11]": {"the hops in one period of r²SCAN's route, each in some orientation and sense": [1, 1], "limiting hop": {"r²SCAN": 1, "PBEsol": 1, "RPBE": 1}, "migration barrier, eV": {"r²SCAN": 0.81, "PBEsol": 0.88, "RPBE": 0.71, "spread": "0.17 eV, or 21% of their mean size"}, "rates": {"r²SCAN unstable mode, i THz": 2.5, "r²SCAN Vineyard prefactor from form 1, in the fixed cell, THz": 16.0, "prefactor in a method with another limiting hop or lowest form, from r²SCAN's vibrations of those, as used, THz": {"RPBE": 11.0}, "log10 of the passages over one such saddle each way, per second, over the number of defects in the lowest form": {"100 °C": {"r²SCAN": 2.2, "PBEsol": 1.4, "RPBE": 3.4, "spread": 2.0}, "300 °C": {"r²SCAN": 6.1, "PBEsol": 5.5, "RPBE": 6.8, "spread": 1.3}, "400 °C": {"r²SCAN": 7.1, "PBEsol": 6.6, "RPBE": 7.7, "spread": 1.1}}}, "log10 of the defect's own diffusion coefficient at 300 °C, in cm²/s": {"r²SCAN": -9.1, "PBEsol": -9.5, "RPBE": -8.2}, "limiting saddle, in r²SCAN": {"moving atoms": [{"element": "Al", "off the straight line": 0.46, "neighbours": {"Al": "2 at 2.53, 1 at 2.68"}}, {"element": "Al", "off the straight line": 0.31, "neighbours": {"Al": "1 at 2.50, 1 at 2.53", "Ca": "1 at 3.10, 1 at 3.19"}}], "structure": {"elements, in order": "Al24Ca12Al34Ca18", "positions": [[4.2336, 1.2765, 6.8009], [1.4112, 1.2765, 6.8009], [5.6448, 5.9569, 6.8009], [5.6448, 3.4039, 8.0043], [7.056, 5.5314, 9.2078], [12.7008, -3.8294, 9.2078], [5.6448, 0.851, 9.2078], [11.2896, -1.7019, 10.4113], [9.8784, 1.2765, 6.8009], [7.056, 1.2765, 6.8009], [11.2896, 5.9569, 6.8009], [11.2896, 3.4039, 8.0043], [4.2336, -3.8294, 9.2078], [9.8784, 5.5314, 9.2078], [11.2896, 0.851, 9.2078], [8.4672, 7.6589, 10.4113], [15.5232, 1.2765, 6.8009], [12.7008, 1.2765, 6.8009], [8.4672, -3.4039, 6.8009], [8.4672, -5.9569, 8.0043], [9.8784, -3.8294, 9.2078], [7.056, -3.8294, 9.2078], [8.4672, -8.5098, 9.2078], [5.6448, -1.7019, 10.4113], [11.2896, -5.1059, 6.5], [11.2896, -1.7019, 7.1017], [14.112, -0.851, 8.9069], [2.8224, 2.553, 9.5087], [8.4672, 4.2549, 6.5], [8.4672, 7.6589, 7.1017], [2.8224, -0.851, 8.9069], [8.4672, 2.553, 9.5087], [5.6448, -5.1059, 6.5], [5.6448, -1.7019, 7.1017], [8.4672, -0.851, 8.9069], [14.112, 2.553, 9.5087], [1.406, 0.4207, 11.6113], [4.244, 0.4253, 11.6343], [11.2891, -4.2772, 11.6301], [2.8325, 2.5424, 12.851], [12.694, -4.6979, 14.0962], [9.9042, -4.6961, 14.0886], [2.7765, 0.0017, 14.1226], [14.0734, -2.5884, 15.2665], [15.4093, -0.4718, 16.2597], [12.705, -0.455, 16.269], [5.6397, 4.2284, 16.4216], [7.0604, 0.4336, 11.6204], [9.8848, 0.4397, 11.5951], [8.4599, 5.1062, 11.6314], [8.4685, 2.5776, 12.8259], [9.8452, 4.7019, 14.1093], [7.0528, 4.6799, 14.0974], [8.5439, 0.0348, 13.9982], [2.7407, -2.5484, 15.1572], [3.1814, -1.1792, 17.4174], [1.0711, -0.3854, 16.2707], [11.2977, 4.34, 16.4167], [12.701, 0.4509, 11.5895], [15.5089, 0.4486, 11.5905], [5.6483, -4.2244, 11.6499], [14.1115, 2.6034, 12.819], [7.0455, -4.6414, 14.1004], [4.2537, -4.626, 14.1111], [14.0841, 0.0631, 13.9737], [8.5626, -2.602, 15.2306], [10.0398, -0.4642, 16.2424], [7.4518, -0.5516, 16.4248], [8.4694, -5.0915, 16.3963], [5.1728, 0.3147, 16.9621], [5.6374, 3.4029, 11.3502], [14.1031, -2.551, 11.8751], [11.3226, -1.7276, 13.6648], [5.6723, 1.7626, 14.2701], [2.814, 2.3681, 16.3581], [11.3116, -3.3915, 16.8125], [11.2899, 3.4339, 11.3594], [2.8288, -2.5196, 11.9086], [8.387, 7.6412, 13.667], [11.3057, 1.7617, 14.2758], [8.4398, 2.4506, 16.2903], [8.4576, 6.0281, 16.8369], [8.4735, -5.9466, 11.3515], [8.4653, -2.5397, 11.8945], [5.6663, -1.6442, 13.8093], [8.4427, -7.611, 14.2696], [14.1121, 2.5089, 16.2599], [5.6434, -3.2328, 16.8862]]}}}, "across [0-11]": {"the hops in one period of r²SCAN's route, each in some orientation and sense": [2, 1], "limiting hop": {"r²SCAN": 2, "PBEsol": 2, "RPBE": 2}, "migration barrier, eV": {"r²SCAN": 1.5, "PBEsol": 1.57, "RPBE": 1.33, "spread": "0.24 eV, or 16% of their mean size"}, "rates": {"r²SCAN unstable mode, i THz": 1.4, "r²SCAN Vineyard prefactor from form 1, in the fixed cell, THz": 190.0, "modes too soft to be harmonic, which count as 0.8 THz, with a slightly unstable one negative": [0.7], "prefactor in a method with another limiting hop or lowest form, from r²SCAN's vibrations of those, as used, THz": {"RPBE": 140.0}, "log10 of the passages over one such saddle each way, per second, over the number of defects in the lowest form": {"100 °C": {"r²SCAN": -6.0, "PBEsol": -6.9, "RPBE": -3.8, "spread": 3.1}, "300 °C": {"r²SCAN": 1.1, "PBEsol": 0.5, "RPBE": 2.4, "spread": 1.9}, "400 °C": {"r²SCAN": 3.0, "PBEsol": 2.6, "RPBE": 4.2, "spread": 1.6}}}, "log10 of the defect's own diffusion coefficient at 300 °C, in cm²/s": {"r²SCAN": -13.3, "PBEsol": -13.7, "RPBE": -11.8}, "limiting saddle, in r²SCAN": {"moving atoms": [{"element": "Al", "off the straight line": 1.18, "neighbours": {"Al": "1 at 2.50", "Ca": "1 at 3.52, 1 at 3.83, 1 at 3.91"}, "Bader charge": -0.2}], "structure": {"elements, in order": "Al24Ca12Al34Ca18", "positions": [[4.2336, 1.2765, 6.8009], [1.4112, 1.2765, 6.8009], [5.6448, 5.9569, 6.8009], [5.6448, 3.4039, 8.0043], [7.056, 5.5314, 9.2078], [12.7008, -3.8294, 9.2078], [5.6448, 0.851, 9.2078], [11.2896, -1.7019, 10.4113], [9.8784, 1.2765, 6.8009], [7.056, 1.2765, 6.8009], [11.2896, 5.9569, 6.8009], [11.2896, 3.4039, 8.0043], [4.2336, -3.8294, 9.2078], [9.8784, 5.5314, 9.2078], [11.2896, 0.851, 9.2078], [8.4672, 7.6589, 10.4113], [15.5232, 1.2765, 6.8009], [12.7008, 1.2765, 6.8009], [8.4672, -3.4039, 6.8009], [8.4672, -5.9569, 8.0043], [9.8784, -3.8294, 9.2078], [7.056, -3.8294, 9.2078], [8.4672, -8.5098, 9.2078], [5.6448, -1.7019, 10.4113], [11.2896, -5.1059, 6.5], [11.2896, -1.7019, 7.1017], [14.112, -0.851, 8.9069], [2.8224, 2.553, 9.5087], [8.4672, 4.2549, 6.5], [8.4672, 7.6589, 7.1017], [2.8224, -0.851, 8.9069], [8.4672, 2.553, 9.5087], [5.6448, -5.1059, 6.5], [5.6448, -1.7019, 7.1017], [8.4672, -0.851, 8.9069], [14.112, 2.553, 9.5087], [1.4117, 0.437, 11.6184], [4.23, 0.4341, 11.6129], [11.2898, -4.246, 11.6287], [2.8165, 2.5742, 12.8276], [12.6701, -4.6331, 13.9974], [9.8927, -4.6729, 14.1205], [2.8207, 0.0644, 14.0264], [14.1072, -2.5727, 15.2769], [15.5147, -0.4741, 16.3114], [12.7035, -0.4734, 16.3118], [5.672, 4.2371, 16.2028], [7.0569, 0.4335, 11.6117], [9.8781, 0.4345, 11.6166], [8.4664, 5.1123, 11.631], [8.4747, 2.5716, 12.8211], [9.869, 4.6876, 14.1108], [7.0879, 4.7185, 14.0034], [8.4669, 0.0589, 14.0193], [2.8102, -2.595, 15.3411], [4.2346, -0.477, 16.3152], [1.4073, -0.4758, 16.3233], [11.2844, 4.2509, 16.4183], [12.6991, 0.4372, 11.6101], [15.5245, 0.4378, 11.6105], [5.6459, -4.2511, 11.6478], [14.1106, 2.5761, 12.8331], [7.0444, -4.6663, 14.0995], [4.2358, -4.6671, 14.1012], [14.111, 0.0701, 14.002], [8.472, -2.597, 15.3368], [9.8773, -0.4757, 16.3198], [7.0529, -0.479, 16.3123], [8.453, -5.1112, 16.4146], [5.3801, 4.1994, 18.685], [5.6441, 3.4127, 11.3426], [14.1112, -2.5281, 11.884], [11.2877, -1.7126, 13.7259], [5.6421, 1.7179, 14.2754], [2.8683, 2.4702, 16.3729], [11.3536, -3.4052, 16.9191], [11.2927, 3.4111, 11.3591], [2.8242, -2.5369, 11.9077], [8.4666, 7.6512, 13.7257], [11.2782, 1.7302, 14.3194], [8.4269, 2.4563, 16.3337], [8.3887, 5.9609, 16.9071], [8.4641, -5.9502, 11.3626], [8.4631, -2.5367, 11.9079], [5.6423, -1.7173, 13.7198], [8.479, -7.6288, 14.3244], [14.1083, 2.456, 16.2694], [5.6416, -3.3826, 16.8413]]}}}}, "for reference, copper's adatom on (111), calculated alike": {"migration barrier, eV": {"r²SCAN": 0.05, "PBEsol": 0.05, "RPBE": 0.05}, "activation energy, with its formation, eV": {"r²SCAN": 0.94, "PBEsol": 0.99, "RPBE": 0.75}}, "doubts": ["Some of these results are doubtful; see the notes after them."], "notes_on_the_results": {"doubts": ["In r²SCAN the Al adatom on (311) forms for under 0.15 eV, so in equilibrium this face wouldn't stay as it was cut."]}, "run_times": ["r²SCAN relaxation of the crystal, and its stresses in each functional, in the DFT code (6 atoms): 47 s on 16 vCPUs (AMD EPYC).", "r²SCAN relaxation of the clean face in the DFT code (29 atoms): 19 s on 16 vCPUs (Intel Xeon).", "r²SCAN relaxation, 3 runs (87 to 88 atoms): 30 to 40 s each on 16 vCPUs (AMD EPYC, Intel Xeon).", "r²SCAN single point, with a search for lower electronic states, in the DFT code, 5 runs (87 to 88 atoms): 347 to 576 s each on 16 vCPUs (Intel Xeon).", "PBEsol single point, with a search for lower electronic states, in the DFT code, 5 runs (87 to 88 atoms): 78 to 271 s each on 16 vCPUs (AMD EPYC, Intel Xeon).", "RPBE single point, with a search for lower electronic states, in the DFT code, 5 runs (87 to 88 atoms): 74 to 291 s each on 16 vCPUs (AMD EPYC, Intel Xeon).", "r²SCAN vibrations in the DFT code (87 atoms): 1,755 s on 16 vCPUs (Intel Xeon).", "search for forms and paths on a learned potential (88 atoms): 711 s on 16 vCPUs (AMD EPYC).", "r²SCAN single points on proposed structures in the DFT code, 3 runs (88 atoms): 27 to 223 s each on 16 vCPUs (AMD EPYC, Intel Xeon).", "r²SCAN climbing-image elastic band in the DFT code, 2 runs (88 atoms): 269 to 1,432 s each on 16 vCPUs (Intel Xeon).", "r²SCAN vibrations, for some of the atoms, in the DFT code (88 atoms): 65 s on one H100.", "r²SCAN vibrations, for some of the atoms, in the DFT code, 9 runs (88 atoms): 1,045 to 3,858 s each on 16 vCPUs (AMD EPYC, Intel Xeon)."]}